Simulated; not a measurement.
{"formula": "BaAu2O2", "space_group": "I4_1/amd", "property": "refractive index and optical absorption", "method": {"name": "r²SCAN with spin–orbit coupling, by independent particles, with the shift that would give HSE06's gap without the coupling, and without excitons, local fields or phonons", "program": "dft", "known_error": "In our tests it missed 15 measured gaps of compounds of Tl, Pb or Bi by 0.4 eV on average, mostly too low, and eight refractive indices were 4% too high."}, "notes": ["Each transition is smeared by 0.1 eV, which limits how well an onset is placed.", "The onsets share the error of HSE06's gap. In our tests on 150 semiconductors to which it gave 1 to 4 eV, HSE06 missed the measured gap by 0.3 eV on average, and was up to about 1 eV too narrow in ionic ones.", "The remaining notes are on the crystal's structure and ground state.", "In our tests on compounds of Rh, Ir, Pd, Pt or Au with oxygen or a halogen, the gap in r²SCAN was typically 30 to 50% narrower than HSE06's, which may itself be too wide.", "With spin–orbit coupling a gap in r²SCAN is usually too narrow, so it needn't be nearer the real one than the gap without."], "structure": {"origin_choice": 2, "cell": {"a": 6.006, "c": 10.615}, "sites": [["Ba", "4a", 0, 0.75, 0.125], ["Au", "8d", 0, 0, 0.5], ["O", "8e", 0, 0.25, 0.121]], "relaxed_in": "r²SCAN", "starting_structure": "a calculated one from the Open Quantum Materials Database"}, "values": {"refractive_index_at_long_wavelengths": 2.45, "electronic_permittivity": 5.99, "refractive_index_at_589_nm": 2.66, "refractive_index_at_589_nm_by_polarisation": {"across c": 2.67, "along c": 2.64}, "birefringence_at_long_wavelengths": 0.006, "birefringence_at_589_nm": 0.034, "abbe_number": null, "onset_of_direct_absorption_at_1_per_μm_eV": 2.43, "onset_above_band_gap_eV": 0.23, "onset_of_direct_absorption_at_10_per_μm_eV": 3.17, "direct_absorption_at_589_nm_per_μm": 0, "efficiency_of_an_ideal_solar_cell_0.5_μm_thick_by_direct_absorption_percent": 14.6}, "ground_state": {"method": "r²SCAN", "program": "dft", "energy_above_hull_meV_per_atom": 77, "magnetic_order": "none"}, "notes_on_the_results": {"notes": ["Every transition is moved up by 0.65 eV, which without the coupling would make the least direct gap 2.62 eV, as in HSE06. The coupling narrows r²SCAN's least direct gap by 0.43 eV, to 1.54 eV, which the shift makes 2.20 eV. It narrows r²SCAN's band gap by 0.43 eV, and the same change turns the 2.62 eV in HSE06 into 2.20 eV.", "Some polarisation reaches 1 per μm at 2.35 eV, and at 2.46 eV all of them do, a spread of 0.11 eV. By axis, it is first reached at 2.35 eV across c and 2.46 eV along c.", "Up to 9 eV, the mean ε₂, smoothed by 0.1 eV, has a peak of 6.7 at 5.5 eV.", "The mean index rises by 0.2670 from 656 to 486 nm, for an Abbe number of 6.2, which doesn't count, since the crystal absorbs at or near those wavelengths.", "Sunlight (AM1.5G) offers 10.7 mA/cm² above the band gap of 2.20 eV, of which a film 500 nm thick on a mirror, with no reflection at its front, absorbs 8.4. With only the radiative loss of a perfect absorber with that gap, a film's efficiency would be 14.6%.", "Without the coupling, by the same functional and shift, absorption would reach 1 per μm at 2.70 eV, which is 0.08 eV above its band gap of 2.62 eV; the spread between polarisations would be 0.26 eV; the index at 589 nm would be 2.57; a film's efficiency would be 8.6%.", "HSE06's own gap with the coupling is 2.08 eV, where this spectrum takes 2.20.", "The remaining notes are on the crystal's structure and ground state.", "The crystal's relaxation began in space group C2/c with 10 atoms in the primitive cell, and ended within 0.03 Å of the higher symmetry of space group I4_1/amd."]}, "run_times": {"this_property": ["r²SCAN single point, 2 runs (10 atoms): 12 s (60 k-points) and 25 s (200 k-points) on 4 vCPUs (AMD EPYC).", "HSE06 single point with band energies (10 atoms, 60 k-points, bands at 2 k-points): 24 s on 16 vCPUs (AMD EPYC).", "r²SCAN+SOC single point with band energies (10 atoms, 60 k-points, with a search for the band edges over many further k-points): 14 s on 16 vCPUs (AMD EPYC).", "r²SCAN+SOC single point with independent-particle optics (10 atoms, 75 k-points, 2,025-point k-mesh for the optics, 96 empty bands): 45 min on 16 vCPUs (AMD EPYC).", "r²SCAN single point with independent-particle optics (10 atoms, 75 k-points, 2,025-point k-mesh for the optics, 48 empty bands): 2.0 min on 16 vCPUs (AMD EPYC).", "r²SCAN single point with independent-particle optics (10 atoms, 100 k-points, 48 empty bands, k·p interpolation between the k-points): 8.0 min on 4 vCPUs (AMD EPYC).", "Together these used 13 vCPU-hours."]}}